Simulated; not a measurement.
{"formula": "KLi2I3", "space_group": "P-4m2", "property": "refractive index and optical absorption", "method": {"name": "r²SCAN+rVV10 by independent particles, moved to HSE06's gap, without excitons, local fields, phonons or spin–orbit coupling", "program": "dft", "known_error": "In our tests on 54 crystals with direct gaps over 1.2 eV, it missed the refractive index measured below the gap by 3% on average, while Abbe numbers were about a quarter too high, and absorption near the edge was often only half the measured."}, "notes": ["If p, d or f levels of I form a band edge, spin–orbit coupling mixes them, which can shrink the spread between polarisations.", "The onsets rest on HSE06's gap, which is too narrow in such halides, and leave out excitons, which lower a real edge and so take back part of that error. In our tests on five, that gap lay from 1.5 eV under the measured edge of absorption to 0.3 above it.", "The remaining notes are on the crystal's structure and ground state.", "The gap of a halide in r²SCAN+rVV10 is typically 25 to 35% too narrow, by our tests.", "With spin–orbit coupling a gap in r²SCAN+rVV10 is usually too narrow, so it needn't be nearer the real one than the gap without."], "caution": "Some of these results are doubtful; see the notes after them.", "structure": {"cell": {"a": 4.347, "c": 10.796}, "sites": [["K", "1a", 0, 0, 0], ["Li", "2g", 0, 0.5, 0.3473], ["I", "1d", 0, 0, 0.5], ["I", "2f", 0.5, 0.5, 0.1891]], "relaxed_in": "r²SCAN+rVV10", "starting_structure": "a calculated one, made by putting other elements into a structure from the Materials Project or the Crystallography Open Database and relaxing it with the learned potential PET-OMat"}, "values": {"refractive_index_at_long_wavelengths": 1.82, "electronic_permittivity": 3.31, "refractive_index_at_589_nm": 1.86, "refractive_index_at_589_nm_by_polarisation": {"across c": 1.86, "along c": 1.87}, "birefringence_at_long_wavelengths": 0.009, "birefringence_at_589_nm": 0.011, "abbe_number": 27, "onset_of_direct_absorption_at_1_per_μm_eV": 5.03, "onset_above_band_gap_eV": 0.17, "onset_of_direct_absorption_at_10_per_μm_eV": 5.85, "direct_absorption_at_589_nm_per_μm": 0, "efficiency_of_an_ideal_solar_cell_0.5_μm_thick_by_direct_absorption_percent": 0.0}, "ground_state": {"method": "r²SCAN+rVV10", "program": "dft", "energy_above_hull_meV_per_atom": 20, "magnetic_order": "none"}, "notes_on_the_results": {"notes": ["Every transition is moved up by 0.42 eV, which makes the least direct gap 4.99 eV, as in HSE06. The band gap in HSE06 is 4.86 eV, and without phonons nothing is absorbed between the two.", "The transition across r²SCAN+rVV10's least direct gap, at Γ, is allowed: its Kane energy 2|p|²/m is 3.95 eV, as a mean over polarisations (5.9 across c and 0.00 along c). That is summed over the 2 transitions within about 0.03 eV of the lowest. Another strong transition lies only 0.12 eV higher, and isn't counted.", "Some polarisation reaches 1 per μm at 5.01 eV, and at 5.12 eV all of them do, a spread of 0.11 eV. By axis, it is first reached at 5.01 eV across c and 5.12 eV along c.", "Up to 12 eV, the mean ε₂, smoothed by 0.1 eV, has peaks of 7.1 at 7.0 eV and 6.8 at 8.3 eV.", "Spin–orbit coupling, which is left out, narrows the least direct gap by 0.30 eV, and may move the onsets by as much."]}, "run_times": {"this_property": ["HSE06 single point with band energies (6 atoms, 36 k-points, bands at 2 k-points): 12 s on 16 vCPUs (Intel Xeon).", "r²SCAN+rVV10 single point with independent-particle optics (6 atoms, 100 k-points, 50-point k-mesh for the optics, 69 bands, k·p interpolation between the k-points): 19 s on 4 vCPUs (Intel Xeon).", "r²SCAN+rVV10 single point with independent-particle optics (6 atoms, 100 k-points, 1 k-point for the optics, 20 empty bands): 11 s on 4 vCPUs (Intel Xeon).", "Together these used 5.2 vCPU-minutes."]}}